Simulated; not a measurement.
{"formula": "VO(SO4)", "space_group": "Pnma", "property": "phonon spectrum", "method": {"name": "harmonic phonons by finite displacements in r²SCAN+U", "program": "The DFT code for the forces and phonopy 4.13 for the interpolation, with our own scripts for the force constants and sums", "known_error": "In our tests of r²SCAN on magnetic insulators, mostly with a U, the highest optical frequency at Γ, without any longitudinal shift, was typically 1% from the measured one and at worst 35% (17 crystals), and the entropy, which lacks the spins' part, up to 22% too low (4)."}, "notes": ["The force constants are from frozen waves at 8 distinct wavevectors, on a superlattice that is at least 12 Å across.", "The LO–TO splitting is from Born charges and ε∞ found by perturbation theory with PBEsol+U, on the crystal as relaxed in PBEsol+U, with a U of 2.4 eV on V, so the longitudinal modes and the highest frequency are less sure than the rest.", "The optical frequencies at Γ are without the shift of the longitudinal modes.", "The sums over the modes are given whether or not the crystal survives to each temperature, and leave out anharmonicity, thermal expansion and the spins' part.", "An instability between the calculated wavevectors could be missed, as could a weak one to a uniform strain.", "The Debye temperature is that of a Debye spectrum with the same mean frequency, and can lie far from the usual one, which rests on the sound waves.", "The dispersion's lines are in the reciprocal axes of the conventional cell, and run from Γ up to the wave that doubles the primitive cell. A point with * is interpolated, which is least sure for the lowest branches, and can make a real mode imaginary. At ζ = 0 the longitudinal modes have their shift for that direction.", "Wavevectors q are in the reciprocal axes of the conventional cell.", "The remaining notes are on the crystal's structure and ground state.", "r²SCAN+U can choose the wrong magnetic order, or give one to a crystal that really has none.", "A U can give moments to a compound with one d electron that really has none, as it does the metal SrVO₃, and VO₂, whose ions really pair."], "structure": {"cell": {"a": 7.249, "b": 6.299, "c": 7.215}, "sites": [["V", "4c", 0.1624, 0.25, 0.2328], ["S", "4c", 0.3751, 0.25, 0.6283], ["O", "4c", 0.0474, 0.25, 0.9814], ["O", "4c", 0.2113, 0.25, 0.5072], ["O", "4c", 0.3781, 0.25, 0.1785], ["O", "8d", 0.1271, 0.564, 0.2517]], "relaxed_in": "r²SCAN+U (U = 1 eV on V)", "starting_structure": "a measured one from the Crystallography Open Database"}, "values": {"has_imaginary_modes": false, "highest_frequency_cm-1": 1246, "optical_frequencies_at_gamma_cm-1": [58, 61, 87, 101, 105, 133, 144, 146, 157, 158, 158, 169, 173, 176, 179, 199, 199, 208, 226, 242, 245, 262, 264, 273, 278, 279, 292, 293, 294, 296, 298, 314, 327, 341, 362, 365, 369, 371, 379, 379, 383, 413, 414, 429, 430, 488, 498, 498, 506, 559, 569, 576, 578, 639, 641, 645, 648, 650, 651, 654, 663, 862, 864, 1005, 1009, 1052, 1056, 1059, 1064, 1084, 1084, 1089, 1089, 1091, 1103, 1108, 1110, 1117, 1170, 1183, 1216], "highest_longitudinal_frequency_at_gamma_cm-1": 1246, "frequencies_at_zone_boundary_cm-1": {"q = (0, 0, 1/2)": [52, 52, 73, 73, 84, 84, 103, 103, 122, 122, 137, 137, 146, 146, 169, 169, 180, 180, 206, 206, 218, 218, 250, 250, 263, 263, 281, 281, 286, 286, 295, 295, 295, 295, 306, 306, 354, 354, 368, 368, 379, 379, 414, 414, 414, 414, 429, 429, 496, 496, 511, 511, 564, 564, 577, 577, 627, 627, 649, 649, 656, 656, 665, 665, 864, 864, 1008, 1008, 1058, 1058, 1063, 1063, 1089, 1089, 1096, 1096, 1097, 1097, 1103, 1103, 1157, 1157, 1238, 1238], "q = (1/2, 0, 1/2)": [53, 53, 74, 74, 90, 90, 124, 124, 136, 136, 151, 151, 157, 157, 158, 158, 188, 188, 204, 204, 208, 208, 224, 224, 281, 281, 284, 284, 290, 290, 297, 297, 306, 306, 310, 310, 354, 354, 359, 359, 369, 369, 379, 379, 421, 421, 422, 422, 492, 492, 503, 503, 565, 565, 577, 577, 640, 640, 649, 649, 656, 656, 659, 659, 953, 953, 972, 972, 1054, 1054, 1055, 1055, 1092, 1092, 1094, 1094, 1097, 1097, 1101, 1101, 1159, 1159, 1227, 1227], "q = (1/2, 0, 0)": [67, 67, 87, 87, 89, 89, 98, 98, 135, 135, 136, 136, 155, 155, 184, 184, 190, 190, 195, 195, 207, 207, 241, 241, 257, 257, 280, 280, 293, 293, 298, 298, 311, 311, 314, 314, 349, 349, 368, 368, 377, 377, 380, 380, 420, 420, 423, 423, 492, 492, 504, 504, 564, 564, 577, 577, 635, 635, 641, 641, 655, 655, 664, 664, 951, 951, 979, 979, 1056, 1056, 1061, 1061, 1089, 1089, 1097, 1097, 1100, 1100, 1111, 1111, 1186, 1186, 1196, 1196], "q = (0, 1/2, 1/2)": [74, 74, 76, 76, 99, 99, 128, 128, 145, 145, 157, 157, 167, 167, 170, 170, 218, 218, 224, 224, 230, 230, 244, 244, 264, 264, 286, 286, 287, 287, 296, 296, 304, 304, 318, 318, 336, 336, 357, 357, 377, 377, 416, 416, 423, 423, 434, 434, 494, 494, 502, 502, 566, 566, 566, 566, 628, 628, 660, 660, 664, 664, 664, 664, 863, 863, 1002, 1002, 1059, 1059, 1064, 1064, 1082, 1082, 1091, 1091, 1104, 1104, 1106, 1106, 1180, 1180, 1245, 1245], "q = (0, 1/2, 0)": [83, 83, 93, 93, 125, 125, 128, 128, 128, 128, 148, 148, 150, 150, 180, 180, 206, 206, 217, 217, 231, 231, 253, 253, 263, 263, 276, 276, 286, 286, 299, 299, 312, 312, 331, 331, 344, 344, 367, 367, 373, 373, 399, 399, 416, 416, 433, 433, 496, 496, 497, 497, 562, 562, 570, 570, 642, 642, 649, 649, 664, 664, 665, 665, 863, 863, 1003, 1003, 1057, 1057, 1065, 1065, 1081, 1081, 1088, 1088, 1102, 1102, 1116, 1116, 1186, 1186, 1239, 1239], "q = (1/2, 1/2, 1/2)": [90, 90, 90, 90, 131, 131, 131, 131, 144, 144, 144, 144, 178, 178, 178, 178, 199, 199, 199, 199, 236, 236, 236, 236, 274, 274, 274, 274, 293, 293, 293, 293, 328, 328, 328, 328, 347, 347, 347, 347, 379, 379, 379, 379, 423, 423, 423, 423, 496, 496, 496, 496, 565, 565, 565, 565, 648, 648, 648, 648, 665, 665, 665, 665, 953, 953, 953, 953, 1058, 1058, 1058, 1058, 1089, 1089, 1089, 1089, 1104, 1104, 1104, 1104, 1212, 1212, 1212, 1212], "q = (1/2, 1/2, 0)": [103, 103, 103, 103, 133, 133, 133, 133, 149, 149, 149, 149, 157, 157, 157, 157, 201, 201, 201, 201, 241, 241, 241, 241, 273, 273, 273, 273, 297, 297, 297, 297, 315, 315, 315, 315, 352, 352, 352, 352, 384, 384, 384, 384, 424, 424, 424, 424, 497, 497, 497, 497, 565, 565, 565, 565, 640, 640, 640, 640, 668, 668, 668, 668, 953, 953, 953, 953, 1061, 1061, 1061, 1061, 1087, 1087, 1087, 1087, 1111, 1111, 1111, 1111, 1208, 1208, 1208, 1208]}, "dispersion_cm-1": {"(ζ, 0, 0)": {"ζ = 0": [0, 0, 0, 58, 61, 87, 101, 105, 133, 144, 146, 157, 158, 158, 169, 174, 176, 179, 199, 199, 208, 235, 242, 245, 262, 264, 273, 278, 279, 292, 293, 295, 296, 298, 327, 341, 362, 365, 367, 369, 371, 379, 379, 383, 413, 415, 429, 430, 488, 498, 498, 506, 559, 569, 576, 578, 640, 641, 645, 648, 650, 651, 654, 663, 864, 953, 1005, 1009, 1052, 1056, 1060, 1064, 1084, 1089, 1089, 1091, 1103, 1108, 1110, 1117, 1170, 1183, 1188, 1217], "ζ = 1/4*": [38, 47, 65, 71, 73, 90, 97, 115, 121, 137, 144, 152, 153, 166, 168, 175, 177, 180, 199, 203, 208, 220, 244, 247, 252, 267, 278, 283, 288, 289, 293, 297, 297, 298, 332, 333, 343, 366, 367, 369, 371, 380, 380, 381, 414, 417, 426, 428, 490, 495, 502, 505, 561, 568, 577, 578, 635, 640, 641, 646, 651, 654, 660, 664, 894, 960, 991, 1000, 1054, 1058, 1059, 1064, 1088, 1089, 1090, 1092, 1102, 1107, 1109, 1115, 1176, 1188, 1188, 1209], "ζ = 1/2": [67, 67, 87, 87, 89, 89, 98, 98, 135, 135, 136, 136, 155, 155, 184, 184, 190, 190, 195, 195, 207, 207, 241, 241, 257, 257, 280, 280, 293, 293, 298, 298, 311, 311, 314, 314, 349, 349, 368, 368, 377, 377, 380, 380, 420, 420, 423, 423, 492, 492, 504, 504, 564, 564, 577, 577, 635, 635, 641, 641, 655, 655, 664, 664, 951, 951, 979, 979, 1056, 1056, 1061, 1061, 1089, 1089, 1097, 1097, 1100, 1100, 1111, 1111, 1186, 1186, 1196, 1196]}, "(0, ζ, 0)": {"ζ = 0": [0, 0, 0, 58, 61, 87, 101, 105, 133, 144, 146, 157, 158, 158, 169, 173, 176, 179, 199, 201, 208, 226, 242, 245, 262, 264, 273, 278, 279, 292, 293, 294, 298, 313, 314, 327, 341, 362, 369, 371, 379, 379, 383, 400, 415, 429, 430, 488, 489, 498, 498, 506, 559, 569, 576, 578, 639, 641, 645, 648, 650, 651, 654, 663, 862, 864, 1005, 1009, 1052, 1056, 1059, 1064, 1084, 1084, 1089, 1089, 1103, 1108, 1110, 1117, 1170, 1183, 1216, 1243], "ζ = 1/4*": [45, 45, 84, 93, 99, 108, 111, 124, 135, 147, 147, 147, 159, 166, 170, 178, 194, 195, 200, 209, 216, 224, 233, 249, 253, 265, 265, 280, 283, 290, 305, 311, 315, 316, 317, 326, 328, 332, 348, 371, 383, 394, 402, 404, 416, 431, 431, 454, 493, 497, 497, 503, 556, 565, 572, 575, 641, 642, 647, 650, 656, 658, 659, 665, 862, 863, 1004, 1006, 1054, 1055, 1060, 1066, 1083, 1083, 1090, 1092, 1104, 1106, 1114, 1116, 1177, 1184, 1223, 1245], "ζ = 1/2": [83, 83, 93, 93, 125, 125, 128, 128, 128, 128, 148, 148, 150, 150, 180, 180, 206, 206, 217, 217, 231, 231, 253, 253, 263, 263, 276, 276, 286, 286, 299, 299, 312, 312, 331, 331, 344, 344, 367, 367, 373, 373, 399, 399, 416, 416, 433, 433, 496, 496, 497, 497, 562, 562, 570, 570, 642, 642, 649, 649, 664, 664, 665, 665, 863, 863, 1003, 1003, 1057, 1057, 1065, 1065, 1081, 1081, 1088, 1088, 1102, 1102, 1116, 1116, 1186, 1186, 1239, 1239]}, "(0, 0, ζ)": {"ζ = 0": [0, 0, 0, 58, 61, 87, 101, 105, 133, 144, 146, 157, 158, 158, 169, 173, 176, 179, 199, 199, 208, 226, 242, 245, 262, 264, 273, 278, 279, 292, 293, 294, 296, 298, 314, 327, 341, 364, 365, 369, 371, 379, 379, 413, 415, 429, 430, 442, 488, 498, 506, 519, 559, 569, 576, 578, 639, 641, 646, 648, 650, 654, 654, 663, 862, 864, 1007, 1009, 1052, 1059, 1064, 1067, 1084, 1084, 1089, 1089, 1091, 1103, 1108, 1110, 1152, 1183, 1216, 1246], "ζ = 1/4*": [33, 51, 51, 55, 57, 105, 107, 109, 111, 134, 141, 144, 159, 159, 162, 171, 178, 180, 202, 205, 207, 223, 247, 247, 261, 264, 277, 278, 280, 292, 293, 293, 294, 297, 306, 322, 348, 360, 366, 369, 379, 379, 386, 413, 414, 429, 430, 435, 491, 498, 507, 516, 561, 568, 577, 578, 631, 632, 648, 649, 652, 659, 660, 663, 863, 864, 1007, 1009, 1054, 1060, 1062, 1066, 1088, 1089, 1089, 1089, 1093, 1102, 1107, 1107, 1151, 1172, 1226, 1244], "ζ = 1/2": [52, 52, 73, 73, 84, 84, 103, 103, 122, 122, 137, 137, 146, 146, 169, 169, 180, 180, 206, 206, 218, 218, 250, 250, 263, 263, 281, 281, 286, 286, 295, 295, 295, 295, 306, 306, 354, 354, 368, 368, 379, 379, 414, 414, 414, 414, 429, 429, 496, 496, 511, 511, 564, 564, 577, 577, 627, 627, 649, 649, 656, 656, 665, 665, 864, 864, 1008, 1008, 1058, 1058, 1063, 1063, 1089, 1089, 1096, 1096, 1097, 1097, 1103, 1103, 1157, 1157, 1238, 1238]}}, "density_of_states": {"bin_width_cm-1": 100, "percent_of_modes": [5, 16, 16, 14, 9, 7, 10, 0, 1, 3, 11, 7, 2]}, "mean_frequency_cm-1": 512, "mean_frequency_by_element_cm-1": {"V": 330, "S": 693, "O": 512}, "debye_temperature_of_the_mean_frequency_K": 982, "widest_gap_cm-1": 194, "branch_groups": [{"branches": 52, "range_cm-1": [0, 519], "kinetic_energy_percent": {"O": 72, "V": 21}}, {"branches": 4, "range_cm-1": [556, 578], "kinetic_energy_percent": {"O": 69, "S": 29}}, {"branches": 8, "range_cm-1": [627, 668], "kinetic_energy_percent": {"O": 72, "S": 25}}, {"branches": 4, "range_cm-1": [862, 1009], "kinetic_energy_percent": {"O": 76, "V": 21}}, {"branches": 4, "range_cm-1": [1052, 1067], "kinetic_energy_percent": {"O": 96}}, {"branches": 8, "range_cm-1": [1081, 1117], "kinetic_energy_percent": {"O": 60, "S": 40}}, {"branches": 4, "range_cm-1": [1151, 1246], "kinetic_energy_percent": {"O": 62, "S": 37}}], "zero_point_energy_meV_per_atom": 95.2, "vibrational_free_energy_meV_per_atom": {"50 K": 95, "100 K": 94, "200 K": 87, "298 K": 74, "600 K": 3, "1000 K": -142}, "vibrational_entropy_J_per_K_mol_atoms": {"50 K": 0.9, "100 K": 3.7, "200 K": 10.0, "298 K": 15.7, "600 K": 28.8, "1000 K": 40.3}, "isochoric_heat_capacity_J_per_K_mol_atoms": {"50 K": 2.2, "100 K": 6.3, "200 K": 12.3, "298 K": 15.9, "600 K": 21.3, "1000 K": 23.4}, "isochoric_specific_heat_at_298_K_J_per_g_K": 0.683, "mean_on_site_force_constant_N_per_m": {"V": 477, "S": 1214, "O": 362}, "rms_displacement_along_one_axis_at_298_K_Å": {"V": 0.071, "S": 0.07, "O": 0.103}, "rms_displacement_along_one_axis_at_0_K_Å": {"V": 0.039, "S": 0.039, "O": 0.061}, "rms_displacement_by_axis_at_298_K_Å": {"V": {"a": 0.067, "b": 0.069, "c": 0.077}, "S": {"a": 0.074, "b": 0.066, "c": 0.069}, "O": {"a": 0.101, "b": 0.113, "c": 0.094}}}, "measured": ["Measured on VOSO4 (phase not stated): standard entropy 109 J/(mol K), or 15.6 J/(K·mol of atoms) (298 K).", "Measured on VOSO4 (phase not stated): standard entropy 108 J/(mol K) (298 K).", "Measured on VOSO4 (phase not stated): standard entropy 26 cal/(mol K) (298 K)."], "ground_state": {"method": "r²SCAN+U", "program": "dft", "energy_above_hull_meV_per_atom": 0, "magnetic_order": "antiferromagnetic"}, "notes_on_the_results": {"notes": ["The zone's boundary is listed only where a wave doubles the cell. The softest mode there has 92% of its kinetic energy on O. O moves furthest.", "The forces are those of its calculated antiferromagnetic order at 0 K."]}, "run_times": {"this_property": ["r²SCAN+U single point, 110 runs (spin-polarised): from 41 s (28 atoms, 128 k-points) to 4.2 min (56 atoms, 64 k-points) on 16 vCPUs (AMD EPYC), summing to 3.9 h.", "PBEsol+U single point, 2 runs (28 atoms, 36 k-points, spin-polarised): 34 to 36 s each on 4 vCPUs (AMD EPYC).", "PBEsol+U single point (28 atoms, 120 k-points, spin-polarised): 30 s on 16 vCPUs (AMD EPYC).", "PBEsol+U search for the lowest filling of the orbitals (28 atoms, 8 k-points, spin-polarised, light settings): 12 s on 4 vCPUs (AMD EPYC).", "PBEsol+U relaxation (28 atoms, 36 k-points, spin-polarised, 7 steps): 25 s on 16 vCPUs (AMD EPYC).", "PBEsol+U single point with band energies, 3 runs (28 atoms, 120 k-points, spin-polarised): from 38 s (bands at 13 k-points) to 60 s (bands at 55 k-points) on 16 vCPUs (AMD EPYC), summing to 2.3 min.", "PBEsol+U DFPT permittivity and Born charges with their ground state (28 atoms, 48 k-points, 192-point k-mesh for the field's response in a reduced basis, spin-polarised): 5.6 min on 16 vCPUs (AMD EPYC).", "phonopy, phonon spectrum and thermal properties from given force constants (28 atoms): 6 s on 4 vCPUs (AMD EPYC).", "phonopy, phonon density of states from given force constants (28 atoms): 2 s on 4 vCPUs (AMD EPYC).", "phonopy, phonon dispersion from given force constants (28 atoms): 2 s on 4 vCPUs (AMD EPYC).", "Together these used 65 vCPU-hours."]}}